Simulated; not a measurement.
{"material": "amorphous SiO₂/largely crystalline HfO₂ with an oxide layer of 50% Ce and 50% Sr", "family": "dipole layers between amorphous silica and largely crystalline hafnia", "design": {"dopant": "Sr", "codopant": "Ce", "share": 50}, "added_cations_1e14_per_cm2": {"Ce": 3.63, "Sr": 3.63}, "method": "Learned potentials made this structure. NEP89 quenched the two films, and PET-MAD relaxed them, and then, with every mass set to 25 u, melted the middle of the stack at 5000 K, held it at 3200 K for 4.5 ps, cooled it to 1400 K in 9 ps and then to 100 K, and relaxed it. r²SCAN at 500 eV (PAW, Γ point, dipole correction) then relaxed it for up to 12 steps, towards 0.12 eV/Å. Atoms tagged 0 stayed where the potentials put them, and those tagged 2 moved as one body. The undoped stacks' and crystalline oxides' values were calculated beforehand in the DFT code, with the same PAW files. A threshold shift is the vacuum step of a blank, which is the same stack with a layer of HfO₂, less this stack's.", "check_against_measurements": "This method missed its check: for six elements, differences between mean shifts were 0.32 V off, where 0.25 was allowed and predicting no change gives 0.44. That supports a large change's direction, and not its size. The other quantities are unchecked. No measured shift was compared for Ce. Measured with Sr alone, in other stacks: the most negative of five caps of unknown dose (Kirsch et al., Applied Physics Letters, 2008), whose shifts were 0.25 to 0.6 V in size (Sivasubramani et al., VLSI Symposium 2007).", "limits": "There is no silicon channel, gate metal or fixed charge, and the layer was put at the interface by hand. The potentials have no explicit long-range electrostatics. PET-MAD's energies favour large dipoles more than r²SCAN's do, so it probably exaggerates differences between layers. The slab's free faces can set its gap. The melt's height is fixed by an assumed volume for each oxide, which the added thickness mostly repeats.", "note": "This is one small glass. Its step scatters from glass to glass by 0.6 to 1.2 V, depending on the layer, so only the mean of many is a prediction. A state's shares are as the DFT code divides it among the atoms, and another division would give other shares.", "zero_of_the_shifts": "The blank only adds HfO₂ to HfO₂, which should shift nothing, yet its vacuum step lies 0.26 ± 0.05 V from that of the stack with no layer, for an unknown cause. So the zero of these shifts is unsure by about that much, and those from the blank were mostly more negative than the measured ones.", "threshold_shift_of_all_cells_V": {"mean": -0.709, "standard_error": 0.071, "cells": 123, "mean_from_the_stack_with_no_layer": -0.44}, "r2SCAN": {"vacuum_step_hafnia_less_silica_eV": -0.238, "slab_gap_eV": 1.644, "highest_filled_state_shares": {"Si": 0.02, "O": 0.95, "Hf": 0.0, "Ce": 0.01, "Sr": 0.01}, "lowest_empty_state_shares": {"Si": 0.0, "O": 0.04, "Hf": 0.0, "Ce": 0.95, "Sr": 0.0}, "threshold_shift_V": -1.388, "largest_force_left_eV_per_angstrom": 0.098, "dopants": {"Ce": {"effective_coordination_number": 5.09, "oxygen_bond_angstrom": 2.222, "share_of_its_oxygens_on_Si": 0.22, "share_of_its_oxygens_on_Hf": 0.56}, "Sr": {"effective_coordination_number": 5.86, "oxygen_bond_angstrom": 2.562, "share_of_its_oxygens_on_Si": 0.54, "share_of_its_oxygens_on_Hf": 0.38}}, "Si_O_Si_bridges": 41, "oxygens_on_one_Si": 14, "O_O_bonds": 0}, "structure_from_the_learned_potentials": {"cell_angstrom": [10.5, 10.5, 29.0], "elements": "Si Si O O Si O O Si O Si Si Si O O O O Si Si O O O O Si O O O O O Si O Si O O O O O Si O Si O Si O O O O O O O O O Si O Si Si Si Si O Si O O O O O Si Si O O O O O O Si O O O O O O Hf O O O O O Hf O O Hf O Hf O O Hf O O O Hf Hf O Hf Hf O O Hf O O O O Hf Hf O Hf Hf Hf O O O O Hf O O O O O O O Hf O Hf Hf O O Hf O O O O Hf Hf Hf O Hf O O Ce O O O Sr Ce O O O O Sr O Ce O O Ce O Sr O Sr", "tags": "10011110111001011101001010100101101010011100011111101000111000010011101011221221211222222111112112122221121222212121111222111111212221212121112211111111111111111111", "positions_angstrom": [[10.088, 6.288, 11.998], [10.06, 7.42, 6.151], [2.42, 7.739, 7.289], [3.625, 8.085, 9.662], [1.202, 0.938, 19.276], [0.717, 3.432, 9.355], [5.87, 6.092, 10.807], [6.4, 3.985, 6.697], [6.44, 0.462, 10.838], [2.341, 1.514, 11.896], [10.17, 0.802, 12.381], [7.18, 6.887, 5.845], [9.618, 8.591, 7.203], [2.618, 7.81, 14.901], [2.889, 2.609, 8.213], [0.703, 9.342, 9.341], [10.326, 3.627, 10.665], [7.738, 3.5, 9.321], [6.654, 5.325, 5.755], [0.3, 4.835, 11.653], [2.307, 5.9, 5.494], [6.117, 7.909, 5.114], [5.344, 4.596, 10.94], [0.992, 3.598, 6.688], [4.126, 4.284, 9.858], [8.722, 7.001, 5.285], [1.971, 8.871, 11.533], [6.251, 1.048, 8.261], [8.091, 9.01, 7.568], [5.229, 4.034, 12.437], [3.432, 8.661, 8.14], [1.908, 1.013, 10.391], [1.23, 0.76, 12.873], [0.709, 1.144, 8.135], [6.488, 3.493, 10.312], [4.889, 4.062, 7.267], [3.433, 6.764, 13.938], [2.571, 5.163, 7.968], [4.986, 8.916, 5.739], [4.731, 9.23, 11.704], [1.57, 0.166, 9.053], [4.897, 6.543, 14.586], [0.806, 8.001, 5.247], [0.138, 6.085, 6.912], [6.625, 2.439, 6.116], [8.516, 6.182, 12.211], [8.253, 1.906, 9.363], [2.222, 3.114, 15.757], [10.002, 2.239, 11.495], [8.929, 4.247, 10.097], [3.467, 8.273, 11.283], [2.778, 10.134, 8.132], [0.494, 8.845, 10.855], [1.266, 2.675, 8.022], [3.678, 4.028, 8.334], [6.469, 0.862, 6.636], [3.53, 7.048, 12.326], [5.233, 0.261, 11.974], [9.974, 9.931, 11.497], [7.447, 4.266, 7.896], [7.717, 10.283, 6.58], [4.834, 8.659, 7.345], [3.55, 8.438, 5.052], [7.23, 0.646, 9.451], [1.484, 5.181, 6.742], [7.299, 7.582, 7.33], [2.197, 3.008, 12.456], [7.87, 9.637, 9.081], [7.523, 2.539, 18.332], [5.354, 0.035, 5.712], [5.911, 0.707, 13.343], [2.321, 7.546, 5.674], [8.3, 6.219, 18.069], [7.926, 4.47, 20.25], [3.736, 4.368, 23.896], [6.182, 7.862, 23.944], [7.822, 0.605, 20.214], [6.502, 6.11, 22.132], [7.618, 0.862, 22.412], [6.403, 4.464, 16.584], [3.781, 6.107, 21.936], [9.168, 6.82, 15.284], [2.805, 7.856, 20.199], [9.035, 9.61, 21.935], [7.619, 4.362, 22.418], [8.989, 7.863, 23.893], [3.735, 0.863, 23.887], [2.37, 7.86, 22.414], [6.177, 0.858, 23.937], [6.682, 0.535, 18.43], [3.566, 4.019, 18.093], [2.501, 0.743, 20.298], [9.233, 9.604, 19.856], [0.404, 6.9, 13.225], [8.983, 0.864, 23.888], [10.434, 7.769, 19.558], [1.547, 8.116, 18.392], [10.283, 6.11, 23.521], [10.392, 4.59, 19.405], [2.37, 4.362, 22.418], [5.035, 9.608, 23.516], [6.5, 2.612, 22.13], [1.255, 9.611, 22.134], [9.178, 2.929, 19.478], [4.99, 6.502, 18.544], [6.181, 4.357, 23.948], [3.135, 9.313, 18.067], [9.029, 2.616, 21.936], [5.032, 6.109, 23.524], [2.367, 0.862, 22.416], [3.78, 2.618, 21.937], [9.239, 6.155, 19.893], [7.622, 7.86, 22.417], [3.637, 2.761, 19.709], [1.251, 6.11, 22.127], [1.895, 2.139, 18.452], [0.316, 8.099, 16.741], [8.062, 7.937, 20.338], [1.507, 4.012, 17.509], [8.987, 4.368, 23.894], [3.783, 9.608, 21.931], [1.25, 2.611, 22.126], [7.549, 2.122, 15.203], [5.766, 9.277, 18.99], [2.378, 4.272, 20.369], [8.423, 9.671, 17.986], [1.342, 3.757, 14.148], [10.33, 1.327, 20.024], [10.282, 9.61, 23.523], [3.498, 5.858, 19.676], [0.932, 7.858, 23.944], [0.926, 0.862, 23.945], [5.032, 2.611, 23.523], [4.974, 4.268, 20.151], [0.93, 4.358, 23.944], [0.581, 5.069, 15.99], [3.739, 7.861, 23.886], [4.077, 9.705, 19.767], [10.281, 2.611, 23.52], [0.76, 6.856, 15.161], [4.896, 1.164, 19.325], [8.715, 7.824, 16.988], [6.506, 9.609, 22.124], [9.029, 6.112, 21.935], [7.2, 6.749, 14.035], [3.906, 1.15, 11.888], [7.238, 8.665, 13.238], [10.272, 7.398, 10.777], [4.82, 3.903, 14.794], [8.632, 3.735, 15.946], [10.062, 2.998, 17.537], [0.673, 10.008, 18.758], [6.087, 0.189, 16.543], [9.91, 3.421, 14.189], [7.299, 7.853, 10.856], [2.519, 5.42, 14.148], [7.342, 10.477, 14.815], [8.992, 0.77, 13.433], [7.37, 4.715, 14.309], [6.291, 4.74, 18.523], [2.048, 6.149, 18.164], [7.628, 2.945, 12.708], [7.123, 8.236, 15.92], [4.843, 8.237, 16.703]]}, "structure_after_r2SCAN": {"cell_angstrom": [10.5, 10.5, 29.0], "elements": "Si Si O O Si O O Si O Si Si Si O O O O Si Si O O O O Si O O O O O Si O Si O O O O O Si O Si O Si O O O O O O O O O Si O Si Si Si Si O Si O O O O O Si Si O O O O O O Si O O O O O O Hf O O O O O Hf O O Hf O Hf O O Hf O O O Hf Hf O Hf Hf O O Hf O O O O Hf Hf O Hf Hf Hf O O O O Hf O O O O O O O Hf O Hf Hf O O Hf O O O O Hf Hf Hf O Hf O O Ce O O O Sr Ce O O O O Sr O Ce O O Ce O Sr O Sr", "tags": "10011110111001011101001010100101101010011100011111101000111000010011101011221221211222222111112112122221121222212121111222111111212221212121112211111111111111111111", "positions_angstrom": [[10.22, 6.247, 11.976], [10.06, 7.42, 6.151], [2.42, 7.739, 7.289], [3.685, 8.029, 9.627], [1.346, 0.706, 19.234], [0.702, 3.429, 9.349], [5.947, 5.956, 10.861], [6.4, 3.985, 6.697], [6.504, 0.462, 10.838], [2.394, 1.416, 11.866], [10.236, 0.691, 12.358], [7.18, 6.887, 5.845], [9.618, 8.591, 7.203], [2.803, 7.609, 14.908], [2.889, 2.609, 8.213], [0.744, 9.295, 9.32], [10.326, 3.548, 10.684], [7.749, 3.465, 9.305], [6.654, 5.325, 5.755], [0.307, 4.725, 11.7], [2.307, 5.9, 5.494], [6.117, 7.909, 5.114], [5.368, 4.474, 10.946], [0.992, 3.598, 6.688], [4.132, 4.274, 9.854], [8.722, 7.001, 5.285], [2.119, 8.863, 11.502], [6.251, 1.048, 8.261], [8.091, 9.01, 7.568], [5.253, 3.832, 12.408], [3.432, 8.661, 8.14], [1.898, 0.989, 10.369], [1.288, 0.693, 12.873], [0.709, 1.144, 8.135], [6.467, 3.377, 10.241], [4.889, 4.062, 7.267], [3.574, 6.574, 13.899], [2.571, 5.163, 7.968], [4.986, 8.916, 5.739], [4.893, 9.1, 11.635], [1.559, 0.148, 9.04], [5.04, 6.285, 14.516], [0.806, 8.001, 5.247], [0.138, 6.085, 6.912], [6.625, 2.439, 6.116], [8.642, 6.297, 12.16], [8.295, 1.877, 9.291], [2.439, 2.889, 15.719], [10.03, 2.114, 11.451], [8.916, 4.176, 10.145], [3.576, 8.183, 11.259], [2.778, 10.134, 8.132], [0.638, 8.752, 10.832], [1.266, 2.675, 8.022], [3.678, 4.028, 8.334], [6.469, 0.862, 6.636], [3.63, 6.962, 12.303], [5.298, 0.154, 11.956], [10.092, 9.789, 11.506], [7.447, 4.266, 7.896], [7.717, 10.283, 6.58], [4.834, 8.659, 7.345], [3.55, 8.438, 5.052], [7.256, 0.638, 9.429], [1.484, 5.181, 6.742], [7.299, 7.582, 7.33], [2.314, 2.913, 12.399], [7.874, 9.622, 9.078], [7.647, 2.3, 18.271], [5.354, 0.035, 5.712], [5.943, 0.614, 13.329], [2.321, 7.546, 5.674], [8.412, 5.974, 18.054], [8.05, 4.223, 20.208], [3.873, 4.124, 23.864], [6.318, 7.618, 23.912], [7.971, 0.374, 20.174], [6.638, 5.866, 22.1], [7.754, 0.618, 22.379], [6.64, 4.377, 16.478], [3.917, 5.863, 21.903], [9.321, 6.492, 15.308], [2.916, 7.613, 20.157], [9.171, 9.366, 21.903], [7.755, 4.118, 22.386], [9.125, 7.619, 23.86], [3.872, 0.619, 23.855], [2.506, 7.616, 22.381], [6.313, 0.614, 23.904], [6.818, 0.296, 18.424], [3.737, 3.773, 18.051], [2.639, 0.519, 20.261], [9.375, 9.35, 19.831], [0.517, 6.865, 13.216], [9.119, 0.62, 23.856], [10.518, 7.505, 19.4], [1.705, 7.867, 18.342], [10.419, 5.866, 23.488], [10.524, 4.345, 19.398], [2.506, 4.118, 22.386], [5.171, 9.364, 23.483], [6.636, 2.368, 22.097], [1.391, 9.367, 22.101], [9.301, 2.692, 19.433], [5.109, 6.26, 18.506], [6.317, 4.113, 23.915], [3.291, 9.07, 18.031], [9.165, 2.372, 21.903], [5.168, 5.865, 23.491], [2.503, 0.618, 22.384], [3.916, 2.374, 21.905], [9.36, 5.898, 19.867], [7.758, 7.616, 22.385], [3.78, 2.518, 19.686], [1.387, 5.866, 22.094], [2.045, 1.894, 18.394], [0.484, 7.878, 16.678], [8.205, 7.695, 20.312], [1.666, 3.778, 17.473], [9.123, 4.124, 23.861], [3.919, 9.364, 21.899], [1.386, 2.367, 22.094], [7.588, 1.924, 15.159], [5.903, 9.038, 18.999], [2.512, 4.027, 20.321], [8.562, 9.423, 17.97], [1.493, 3.537, 14.159], [10.475, 1.11, 19.968], [10.418, 9.366, 23.49], [3.641, 5.611, 19.655], [1.068, 7.614, 23.911], [1.062, 0.618, 23.913], [5.168, 2.367, 23.49], [5.11, 4.038, 20.116], [1.066, 4.114, 23.911], [0.776, 4.82, 15.912], [3.875, 7.617, 23.854], [4.205, 9.474, 19.74], [10.417, 2.367, 23.488], [0.931, 6.636, 15.125], [5.04, 0.928, 19.29], [8.899, 7.566, 16.999], [6.642, 9.365, 22.092], [9.165, 5.868, 21.903], [7.364, 6.532, 14.066], [3.922, 0.94, 11.818], [7.216, 8.548, 13.296], [10.558, 7.255, 10.713], [4.998, 3.667, 14.812], [8.767, 3.521, 15.866], [10.196, 2.812, 17.493], [0.836, 9.749, 18.765], [6.202, -0.081, 16.538], [10.087, 3.11, 14.189], [7.247, 7.826, 10.906], [2.6, 5.264, 14.063], [7.407, 10.259, 14.773], [9.03, 0.606, 13.37], [7.567, 4.48, 14.124], [6.416, 4.506, 18.474], [2.187, 5.892, 18.11], [7.608, 2.653, 12.643], [7.328, 7.998, 15.915], [5.021, 8.005, 16.698]]}, "run_times": ["melt and quench of 2 cells with the learned potential PET-MAD, 64 runs (164 atoms): 2,319 to 6,924 s each on 4 vCPUs (AMD EPYC, Intel Xeon).", "r²SCAN relaxation, 128 runs (164 atoms): 512 to 8,379 s each on 16 vCPUs (AMD EPYC, Intel Xeon).", "HSE06 single point, 4 runs (164 atoms): 915 to 1,430 s each on 16 vCPUs (Intel Xeon)."]}